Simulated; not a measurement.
{"material": "amorphous Al₇₆Si₂₄ oxynitride with 23% N", "family": "amorphous high-κ oxides", "design": {"base": "Al", "second": "Si", "second_percent": 24, "third": null, "third_percent": 0, "fourth": null, "fourth_percent": 0, "nitrogen": 23}, "nominal_atomic_percent": {"Al": 30.98, "N": 13.62, "O": 45.61, "Si": 9.78}, "method": "One cell of this glass, which learned potentials quenched from the melt and DFT then relaxed. One cell's values scatter about the glass's. Springs kept the hot anions from pairing. So fast a quench leaves more disorder than a real glass has, and the composition may really crystallise or unmix. VASP then calculated the cells in r²SCAN+rVV10 at one k-point, without spin. A cell counts as relaxed if no force is over 0.15 eV/Å. A learned potential proposes how the ions follow a strain or a field, and directions in which it slides are pinned. That can leave one cell's modulus a fifth too high. The moduli are Voigt's averages, an upper bound. Neighbours are counted within 1.32 times the cation's usual distance to its three nearest anions, and their means are over the cations. The mean bond length averages each kind of bond's median. The formation energy is from the elements' crystals and molecules, whose runs had their own cutoff and k-meshes, with no correction. The electrons' responses are plain r²SCAN's. The spectrum is of independent electrons on a finer mesh, with the empty bands raised by HSE06's shift. Tauc's line is fitted where α is 30,000 to 200,000 per cm, and no gap is given where it ends well below the cells' lowest transitions. The index is at 633 nm, from ε∞ in a finite field, with that spectrum's dispersion.", "check_against_measurements": {"summary": "Against measurements on dense films and bulk glasses of oxides and oxynitrides, this method's mean error, and its root-mean-square error in a change, were: density 1% low and 5% (45 cases); Young's modulus 18% low and 21% (29 cases); index 1% high and 3% (34 cases); dielectric constant κ 3% low and 37% (76 cases); Tauc gap 13% low and 23% (31 cases, and 1 with no value). Over amorphous materials of all sorts, they were 1% high and 2% for 50 bond lengths, and 1% high and 13% for 53 coordination numbers. No formation energy or thermal conductivity was compared.", "properties": {"density": {"bar": "met", "least_change_taken_as_resolved": "12%"}, "Young's modulus": {"bar": "missed, with an error in a change of 21% (23% among films), against a bar of 11% and 64% for predicting no change", "least_change_taken_as_resolved": "26%"}, "refractive index": {"bar": "missed, with an error in a change of 4.1% among films, against a bar of 3.5% and 19% for predicting no change", "least_change_taken_as_resolved": "7%"}, "dielectric constant κ": {"bar": "missed, with an error in a change of 37% (45% among films), against a bar of 15% and 90% for predicting no change", "least_change_taken_as_resolved": "57%"}, "Tauc gap": {"bar": "missed, with an error in a change of 23%, against a bar of 9% and 39% for predicting no change", "least_change_taken_as_resolved": "26%"}, "mean bond length": {"bar": "missed, with an error in a change of 2.7% among films, against a bar of 2% and 22% for predicting no change", "least_change_taken_as_resolved": "4%"}, "mean coordination number": {"bar": "missed, with an error in a change of 13% (15% among films), against a bar of 10% and 69% for predicting no change", "least_change_taken_as_resolved": "17%"}}}, "atoms_in_the_cell": {"Al": 32, "N": 14, "O": 47, "Si": 10}, "density_g_per_cm3": 3.097, "youngs_modulus_gpa": 167.468, "mean_coordination": 4.452, "mean_bond_length_angstrom": 1.816, "formation_energy_ev_per_atom": -2.651, "static_dielectric_constant": 8.782, "refractive_index": 1.766, "tauc_gap_ev": 4.917, "bulk_modulus_gpa": 128.292, "shear_modulus_gpa": 65.293, "electronic_dielectric_constant": 3.058, "hse06_gap_between_levels_at_gamma_ev": 3.774, "failures": [], "structure_from_the_learned_potential": {"cubic_cell_side_angstrom": 10.407, "positions_angstrom": {"Al": [[8.843, 5.717, 5.908], [7.178, 1.383, 2.192], [6.342, 4.25, 2.707], [8.994, 5.616, 9.603], [4.607, 2.447, 0.372], [6.892, 7.377, 2.294], [9.816, 2.28, 3.024], [9.065, 3.169, 5.738], [10.389, 0.182, 4.542], [8.192, 3.609, 0.524], [9.129, 5.009, 2.772], [2.846, 6.532, 9.772], [1.283, 4.413, 4.572], [4.964, 1.716, 7.861], [10.232, 1.564, 9.291], [5.771, 9.447, 7.136], [6.592, 0.307, 9.659], [2.248, 1.406, 4.566], [1.678, 6.196, 2.23], [9.765, 0.042, 1.082], [2.026, 8.714, 0.859], [9.658, 8.049, 2.638], [4.93, 10.286, 2.154], [8.245, 8.483, 10.086], [7.737, 3.161, 8.303], [3.425, 8.077, 3.754], [4.078, 4.442, 7.723], [5.217, 0.145, 4.764], [3.337, 4.281, 1.789], [1.115, 10.041, 7.248], [0.528, 7.216, 8.486], [5.31, 8.085, 0.283]], "N": [[3.634, 8.261, 10.138], [1.341, 0.402, 5.705], [2.623, 5.284, 3.581], [5.054, 4.127, 4.063], [5.85, 1.019, 0.858], [1.067, 1.205, 3.073], [2.465, 5.473, 0.767], [2.489, 7.791, 5.344], [4.131, 5.725, 6.187], [5.243, 4.108, 1.122], [7.285, 4.599, 9.576], [7.868, 3.113, 2.26], [4.35, 8.384, 7.42], [3.089, 2.485, 1.468]], "O": [[1.193, 7.614, 10.063], [0.181, 3.888, 3.18], [0.659, 2.684, 8.387], [0.086, 8.712, 4.254], [0.156, 6.265, 5.479], [0.028, 5.36, 8.438], [8.819, 2.515, 9.696], [6.562, 1.874, 8.661], [2.384, 4.402, 7.739], [9.968, 0.255, 8.013], [9.329, 4.922, 0.807], [2.365, 7.838, 2.373], [6.209, 0.618, 3.403], [0.626, 1.136, 0.43], [9.43, 1.806, 4.652], [4.064, 1.539, 4.491], [8.357, 7.87, 1.311], [4.075, 9.689, 3.68], [6.557, 8.848, 9.752], [4.235, 2.822, 9.054], [4.834, 0.063, 8.825], [6.28, 9.077, 5.418], [2.524, 3.155, 5.053], [8.633, 4.558, 4.596], [2.321, 6.882, 7.995], [8.068, 7.262, 6.086], [8.871, 0.757, 2.357], [6.065, 6.566, 0.625], [5.249, 0.603, 6.468], [8.327, 4.359, 7.041], [8.763, 9.911, 5.65], [8.386, 1.939, 6.933], [4.8, 6.91, 3.727], [8.604, 10.241, 10.198], [4.6, 5.526, 9.128], [10.324, 6.426, 2.708], [0.329, 3.866, 6.119], [0.265, 9.097, 1.573], [4.724, 3.093, 6.627], [7.381, 9.957, 7.798], [2.247, 9.988, 8.538], [9.106, 7.317, 9.095], [7.366, 5.718, 2.732], [5.684, 8.69, 1.883], [8.013, 8.233, 3.614], [2.868, 10.295, 1.298], [0.418, 8.346, 6.998]], "Si": [[3.38, 7.165, 6.701], [5.77, 5.149, 10.255], [4.162, 5.59, 4.463], [4.209, 3.06, 5.055], [1.987, 1.256, 1.602], [0.875, 4.075, 7.696], [8.587, 0.335, 7.086], [3.669, 9.243, 8.731], [7.79, 8.547, 5.184], [0.818, 7.768, 5.445]]}}, "structure_relaxed_by_dft": {"cubic_cell_side_angstrom": 10.39, "positions_angstrom": {"Al": [[8.838, 5.696, 5.902], [7.167, 1.378, 2.192], [6.338, 4.25, 2.714], [8.974, 5.605, 9.584], [4.602, 2.441, 0.379], [6.878, 7.373, 2.295], [9.798, 2.277, 3.008], [9.035, 3.154, 5.718], [10.381, 0.186, 4.527], [8.169, 3.603, 0.524], [9.117, 5.002, 2.762], [2.831, 6.515, 9.751], [1.276, 4.422, 4.565], [4.955, 1.715, 7.853], [10.218, 1.563, 9.278], [5.759, 9.43, 7.133], [6.585, 0.306, 9.64], [2.246, 1.417, 4.565], [1.666, 6.186, 2.217], [9.746, 0.032, 1.072], [2.015, 8.697, 0.858], [9.638, 8.039, 2.627], [4.912, 10.282, 2.154], [8.224, 8.473, 10.055], [7.716, 3.161, 8.285], [3.422, 8.066, 3.743], [4.08, 4.424, 7.725], [5.213, 0.143, 4.761], [3.322, 4.276, 1.787], [1.108, 10.024, 7.241], [0.522, 7.199, 8.462], [5.294, 8.074, 0.288]], "N": [[3.616, 8.244, 10.127], [1.345, 0.403, 5.7], [2.637, 5.258, 3.552], [5.077, 4.123, 4.08], [5.839, 1.023, 0.861], [1.065, 1.201, 3.077], [2.45, 5.458, 0.758], [2.494, 7.762, 5.328], [4.143, 5.712, 6.185], [5.233, 4.104, 1.135], [7.269, 4.599, 9.559], [7.854, 3.111, 2.262], [4.335, 8.372, 7.417], [3.089, 2.479, 1.474]], "O": [[1.179, 7.609, 10.039], [0.18, 3.88, 3.173], [0.692, 2.66, 8.376], [0.085, 8.696, 4.239], [0.177, 6.236, 5.45], [0.021, 5.341, 8.413], [8.813, 2.527, 9.672], [6.556, 1.866, 8.646], [2.384, 4.403, 7.696], [9.949, 0.252, 8.004], [9.309, 4.918, 0.805], [2.36, 7.822, 2.371], [6.211, 0.62, 3.409], [0.623, 1.136, 0.436], [9.405, 1.796, 4.635], [4.061, 1.539, 4.485], [8.341, 7.874, 1.301], [4.07, 9.675, 3.678], [6.535, 8.834, 9.734], [4.236, 2.834, 9.044], [4.817, 0.067, 8.815], [6.269, 9.055, 5.417], [2.523, 3.164, 5.052], [8.616, 4.551, 4.58], [2.314, 6.869, 7.981], [8.081, 7.248, 6.079], [8.86, 0.757, 2.345], [6.048, 6.56, 0.634], [5.24, 0.602, 6.462], [8.3, 4.344, 7.022], [8.753, 9.888, 5.64], [8.37, 1.931, 6.917], [4.795, 6.902, 3.718], [8.578, 10.235, 10.172], [4.585, 5.52, 9.118], [10.306, 6.419, 2.702], [0.316, 3.848, 6.108], [0.27, 9.079, 1.565], [4.718, 3.083, 6.626], [7.365, 9.938, 7.787], [2.23, 9.978, 8.539], [9.083, 7.305, 9.069], [7.359, 5.717, 2.718], [5.671, 8.685, 1.884], [8.003, 8.224, 3.607], [2.863, 10.275, 1.297], [0.418, 8.328, 6.978]], "Si": [[3.381, 7.15, 6.694], [5.759, 5.141, 10.244], [4.166, 5.579, 4.459], [4.21, 3.059, 5.053], [1.981, 1.256, 1.608], [0.878, 4.055, 7.678], [8.574, 0.329, 7.074], [3.652, 9.229, 8.728], [7.783, 8.531, 5.18], [0.823, 7.753, 5.424]]}}, "run_times": ["melt and quench on the learned potential PET-MAD-S 1.6 (with VASP's single points, to correct its pressure), 6 runs (103 atoms): 3,864 to 8,175 s each on 4 vCPUs (AMD EPYC, Intel Xeon).", "r²SCAN+rVV10 relaxation in VASP, 6 runs (103 atoms): 171 to 315 s each on 16 vCPUs (AMD EPYC, Intel Xeon).", "r²SCAN response to a field in VASP, 4 runs (103 atoms): 469 to 997 s each on 16 vCPUs (AMD EPYC, Intel Xeon).", "r²SCAN+rVV10 force constants in VASP, 4 runs (103 atoms): 338 to 977 s each on 16 vCPUs (AMD EPYC, Intel Xeon).", "r²SCAN+rVV10 elastic constants in VASP, with no result: 786 s on 16 vCPUs (AMD EPYC).", "HSE06 levels in VASP, 4 runs (103 atoms): 137 to 350 s each on 16 vCPUs (AMD EPYC).", "r²SCAN optical spectrum in VASP, 4 runs (103 atoms): 425 to 549 s each on 16 vCPUs (AMD EPYC, Intel Xeon).", "r²SCAN+rVV10 elastic constants in VASP, 5 runs (103 atoms): 556 to 834 s each on 16 vCPUs (AMD EPYC, Intel Xeon)."]}